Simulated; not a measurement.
{"formula": "Rb3CrH6", "space_group": "Fm-3m", "property": "magnetic ground state among collinear orders", "method": {"name": "r²SCAN", "program": "dft", "known_error": "On insulators without a U in our tests, it told rightly whether a magnet has a net moment or is an antiferromagnet in 124 of 135, missed measured ordered moments by 0.4 μB on average, and gave an order to 9 of 22 that really have none. Its competing phases and elements may have used any of our builds. Put on one zero, their energies agreed within 0.13 meV per atom in nine of ten, but about one magnetic run in fifty ended in another state."}, "notes": ["The moments are spins alone, and a site's is that within a sphere whose radius is about 0.4 of its atom's shortest bond."], "caution": "Some of these results are doubtful; see the notes after them.", "values": {"magnetic_order": "antiferromagnetic", "kind_of_order_is_decided_in_this_method": true, "net_moment_μB_per_formula_unit": 0.0, "site_moments_μB": {"Cr": [2.15, -2.15]}, "list_of_orders": [{"order": "the ground state's order (spins opposed in half of the Cr–Cr pairs at 6.24 Å)", "energy_meV_per_magnetic_atom": -1.5}, {"order": "spins opposed in 2/3 of the Cr–Cr pairs at 6.24 Å", "energy_meV_per_magnetic_atom": -0.7}, {"order": "parallel spins", "energy_meV_per_magnetic_atom": 0}, {"order": "no moments", "energy_meV_per_magnetic_atom": 2996}]}, "structure": {"cell": {"a": 8.828}, "sites": [["Rb", "4a", 0, 0, 0], ["Rb", "8c", 0.25, 0.25, 0.25], ["Cr", "4b", 0.5, 0.5, 0.5], ["H", "24e", 0.3026, 0, 0]], "relaxed_in": "r²SCAN", "starting_structure": "a calculated one from the Alexandria database"}, "ground_state": {"method": "r²SCAN", "program": "dft", "energy_above_hull_meV_per_atom": 0}, "notes_on_the_results": {"notes": ["By their coarse meshes of k-points, the list's energies can be several meV off.", "Spins are opposed in half of the Cr–Cr pairs at 6.24 Å and in all at 8.83 Å. The spins form alternating (111) layers, 5.1 Å apart. With its spins parallel, the net moment is 3.00 μB per formula unit, which counts the spin outside the spheres too.", "This is the lowest state found from four collinear starts. The list's distances and energies, per Cr, are from rougher runs with fewer k-points, on the structure relaxed from parallel spins. With the full k-points, and relaxed only where that promised a gain, this state lies 1.5 meV per Cr below parallel spins. Relaxing this order promised next to no gain, so its structure is the one to which the parallel start relaxed. In the list, the state at +2996 is a metal.", "Without a U, the gap in r²SCAN of a compound with moments on an open d shell can be several times too narrow."]}}